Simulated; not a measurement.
{"material": "amorphous Ta₅₁Al₂₆Ge₂₃ oxide", "nominal_atomic_percent": {"Al": 8.32, "Ge": 7.36, "O": 68.0, "Ta": 16.32}, "how_its_cells_were_made": "The learned potential PET-MAD-S 1.6 cooled 6 melts of about 100 atoms (starting temperature 4100 to 4300 K) at 91 to 95 K/ps, with its pressure corrected to DFT's, to 45% of their starting temperature, and then to 300 K in a few ps. VASP, in r²SCAN+rVV10 without spin, then relaxed each glass's atoms and volume at 0 K. Springs kept the hot anions from pairing. So fast a quench leaves more disorder than a real glass has, and the composition may really crystallise or unmix.", "cell": "Number 5 of 6. One cell's values scatter about the glass's.", "atoms_in_the_cell": {"Al": 8, "Ge": 8, "O": 68, "Ta": 16}, "structure": {"method": "A learned potential's quench, last relaxed in r²SCAN+rVV10 by our DFT code.", "cubic_cell_side_angstrom": 11.297, "positions_angstrom": {"Al": [[1.47, 4.13, 8.07], [2.62, 5.27, 5.56], [10.32, 8.02, 0.7], [0.42, 1.37, 9.11], [3.01, 8.26, 4.86], [5.59, 0.75, 8.83], [4.21, 2.84, 6.64], [2.73, 0.26, 1.85]], "Ge": [[3.61, 6.18, 2.91], [0.51, 9.7, 7.58], [5.1, 3.67, 9.49], [0.73, 5.44, 1.61], [10.73, 5.13, 4.41], [7.76, 9.37, 1.04], [10.75, 5.56, 10.03], [5.48, 11.25, 0.53]], "O": [[10.52, 8.71, 6.98], [7.74, 5.37, 1.59], [10.74, 9.53, 0.01], [2.93, 4.05, 6.84], [8.97, 9.74, 9.04], [8.61, 8.65, 4.37], [0.08, 11.03, 8.61], [7.47, 2.76, 3.47], [6.68, 10.11, 11.19], [4.17, 10.68, 1.49], [10.7, 5.1, 2.66], [1.03, 5.12, 4.95], [3.9, 9.56, 5.62], [1.17, 10.94, 1.42], [8.45, 0.6, 4.14], [6.64, 5.76, 10.75], [10.0, 6.69, 4.8], [10.18, 1.23, 2.05], [8.85, 10.6, 1.67], [1.21, 3.91, 0.99], [6.44, 3.21, 10.48], [9.7, 3.8, 4.91], [11.14, 6.4, 0.31], [8.21, 2.82, 6.55], [4.9, 0.75, 10.41], [3.54, 6.75, 9.68], [3.27, 1.48, 6.1], [2.87, 1.78, 0.93], [1.78, 2.44, 8.85], [4.93, 2.38, 8.24], [3.58, 4.97, 4.13], [9.31, 4.6, 10.31], [10.45, 10.24, 4.58], [3.83, 7.79, 3.44], [0.72, 4.43, 9.76], [7.24, 7.66, 9.02], [1.45, 10.44, 6.3], [8.38, 2.75, 1.04], [1.62, 5.92, 7.94], [6.62, 10.49, 5.27], [9.56, 0.64, 10.57], [0.62, 1.4, 10.85], [5.41, 7.77, 11.17], [4.82, 7.98, 7.92], [10.2, 1.95, 8.38], [8.57, 7.92, 0.44], [2.41, 0.44, 3.59], [8.53, 6.52, 6.99], [6.79, 8.37, 2.17], [0.27, 1.66, 5.54], [1.27, 8.32, 4.59], [10.23, 6.99, 9.21], [5.0, 5.81, 1.89], [7.32, 0.94, 8.83], [6.05, 7.67, 5.54], [5.59, 3.31, 5.66], [5.38, 5.14, 8.6], [7.88, 8.98, 6.74], [1.76, 8.78, 8.4], [3.07, 6.93, 6.09], [10.76, 8.12, 2.39], [9.25, 0.26, 6.76], [5.32, 10.71, 7.78], [7.41, 5.47, 4.67], [3.58, 3.76, 10.35], [2.13, 6.35, 1.94], [11.24, 3.88, 7.14], [6.57, 0.8, 1.65]], "Ta": [[5.56, 9.44, 6.43], [2.04, 2.83, 11.01], [7.82, 7.19, 5.4], [8.89, 8.02, 8.23], [2.83, 7.3, 8.06], [8.26, 1.29, 2.33], [5.52, 6.91, 9.48], [7.31, 3.62, 5.07], [1.86, 0.65, 5.3], [9.01, 0.31, 8.83], [10.8, 0.0, 0.7], [6.42, 6.77, 1.19], [7.83, 4.22, 0.09], [10.15, 2.58, 6.49], [8.59, 10.48, 5.32], [10.77, 8.43, 4.19]]}}, "density": {"method": "The volume that VASP's r²SCAN+rVV10 gave after the learned potential's quench.", "known_error": "It was 4% from the measured density (root mean square) in 45 oxide glasses and dense films.", "g_per_cm3": 5.5}, "thermal_conductivity": {"method": "Calculated by the harmonic theory of Allen and Feldman, in r²SCAN+rVV10 without spin, by our plane-wave PAW DFT code. That relaxed the cell's atoms again at its volume, to 0.003 eV/Å, and found its force constants by perturbation theory, at 500 eV and Γ. They were interpolated to 4×4×4 wavevectors, with the long-ranged forces of the Born charges. A mode's diffusivity sums its couplings to the others by the heat flux, and we gave that sum's delta function a Gaussian's standard deviation of 1.2 meV, which is four spacings of the lower half of the modes. The modes have Bose–Einstein statistics, and the structure is frozen at every temperature. Anharmonicity, the long free paths of sound waves, any electrons' heat and a film's interfaces are left out.", "known_error": "It usually reads low, and it failed its check on films. For about 55 bulk oxide glasses at room temperature, it gave a median 0.8 of the measured value, and 0.65 to 1.1 for eight in ten. About a quarter of those were measured as diffusivities, which we multiplied by our own heat capacities. For 19 oxide and nitride films the median was 0.8 too, but that range was 0.5 to 1.6, and it predicted the changes between one laboratory's films no better than assuming none. In–Zn and In–Ga–Zn oxides read 0.45 to 0.75, and no oxide of Hf or Zr could be checked. Other temperatures are nearly unchecked, and the cold values can be much lower still, as Si₃N₄'s was at 100 K.", "at_300_k_w_per_m_k": 0.61, "along_x_y_and_z_at_300_k_w_per_m_k": [0.646, 0.607, 0.578], "by_temperature_w_per_m_k": {"100 K": 0.335, "150 K": 0.442, "200 K": 0.515, "250 K": 0.569, "300 K": 0.61, "400 K": 0.666, "500 K": 0.7, "600 K": 0.722}}, "dielectric_response": {"method": "Perturbation theory in r²SCAN+rVV10 by our DFT code, on a shifted 2×2×2 mesh, with the ions' part from the harmonic modes at Γ. One soft mode can dominate that part in a cell.", "known_error": "These weren't themselves checked against measurements. In 356 oxide cells both constants were a median 2% above those of a method in VASP, whose static constant erred by about 25% against measured oxides. That one was 1.6 to 1.8 times too high for five of nine films with much La or Zr, and only 0.4 to 0.6 of the four highest measured constants, those of Nb₂O₅, SrTa₂O₆, LaLuO₃ and a bismuth borate.", "electronic_dielectric_constant": 3.31, "static_dielectric_constant": 9.32, "mean_born_charges_e": {"Al": 3.13, "Ge": 3.58, "O": -2.05, "Ta": 5.37}}, "run_times": ["r²SCAN+rVV10 relaxation, perturbation theory with a field and Allen–Feldman sums in our DFT code (100 atoms): 534 s on 16 vCPUs (AMD EPYC)."]}